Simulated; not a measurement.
{"property": "capture of carriers at a defect's level", "host": "β-Ga₂O₃", "formula": "Ga2O3", "space_group": "C2/m", "defect": "Be on a site of Ga next to Mg on a site of Ga", "symbol": "Be_Ga–Mg_Ga", "level": "(+1/0)", "lies_on": "site 1 of Ga's 2 kinds (4 O at a mean 1.84 Å in the crystal) and site 2 of Ga's 2 kinds (6 O at a mean 2.00 Å in the crystal)", "series": ["Capture at the levels of Be_Ga–Mg_Ga in β-Ga₂O₃", "Capture at the (+1/0) level of Be_Ga in β-Ga₂O₃, alone and with a neighbouring defect", "Capture at the (+1/0) level of Mg_Ga in β-Ga₂O₃, alone and with a neighbouring defect"], "method": "Every value is calculated by DFT, and not measured, in our plane-wave PAW DFT code. Each is under its method's name: the screened hybrid HSE06; DD-r²SCAN, which is r²SCAN with a share of 1/ε∞ = 0.265 of unscreened exact exchange; the middle-range hybrid HISS; or plain r²SCAN, whose gap is too narrow. The cell has 170 sites, on r²SCAN's lattice, with one mean-value k-point and smooth cutoffs centred on 510 eV (HSE06 and HISS) and 540 eV (DD-r²SCAN and r²SCAN). Each charge's start came from a search of many sites, shapes and spins in r²SCAN and HSE06, on an earlier build. HSE06 relaxed those starts. To find two states that a downhill path joins, one charge's structure is then given the other charge and relaxed. Each method relaxed both states at those spins, and followed each along the line through the minima, with closed shells kept unpolarised. Lower electronic states were searched for at both minima's structures, and not at the other points. The points take a looser SCF tolerance than the default, which moved a test's energy by under 0.2 meV. Where the carrier leaves its orbital on the defect, the difference of the two curves is extended as a straight line. Levels have Kumagai and Oba's correction (Phys. Rev. B 89, 195205), and count from that method's own band edges. The ions beyond the cell are added, as a second vibration that a point charge displaces, to the relaxation energies, Huang–Rhys factors, light, barriers and cross-sections. Cross-sections follow Alkauskas, Yan and Van de Walle (Phys. Rev. B 90, 075202), on each method's anharmonic curves. All take HSE06's electron–phonon coupling with the bands within 26 meV of the edge, uncorrected for the cell's charge, and a point charge's Sommerfeld factor at HSE06's harmonic mean mass. That analysis is by our own code. There is no spin–orbit coupling, dispersion term, vibrational entropy or narrowing of the gap by vibrations.", "lab_check": {"result": "This kind missed most of the marks that were set before it was compared with measurements. Only its levels passed. The figures are HSE06's, mostly for Si, Ge and GaN, and no gate oxide or silicon nitride was checked.", "levels": "Passed in HSE06 and DD-r²SCAN, and missed in the other two. 55 of 57 were found, and missed by 0.13 eV on average (10% of the gap), and by up to 0.67. DD-r²SCAN's missed by 0.13, HISS's by 0.18 and r²SCAN's by 0.28. Differences within a host missed by 0.14 eV, which is 90% of their mean size, though those over 0.2 eV had the right sign in 93% of pairs. The only three in oxides (Ga₂O₃ and ZnO) were all about 0.4 eV too shallow (34 to 71% of their depth). HSE06's gaps of GaN and AlN are 8% too narrow, and the other hybrids' 5 to 16% too wide. Oxides' gaps may be further off.", "relaxation_energies": "Missed. 20 were too large by 0.17 eV on average (53% of the measured mean), as an offset and not a factor, and the other hybrids' were larger still. In GaN about 0.07 eV of that comes from how the measured ones are defined. Changes within a host were good to 28%, and those over 0.1 eV had the right sign in 96% of pairs. Ten phonon energies were 37% too low, largely as they leave out the ions beyond the cell.", "light": "Missed. All 16 energies were too low, by 0.45 eV on average (17%; DD-r²SCAN's missed by 12% and HISS's by 11%) and by up to 1.3 in ZnO, though changes over 0.2 eV within a host all had the right sign. Ten widths in GaN were within 11% on average, but their order was unreliable.", "cross_sections": "Missed badly. 30 of 44 got a value. The 16 that release under three times their relaxation energy were off by a median factor of 10, and by up to 10⁵. The other 14 were off by a median factor of about 6,000, and by up to 10¹⁰ or more, nearly all too low, as were all 7 at attractive centres.", "barriers": "Missed. The cross-sections' own had a value for only 11, which missed by 0.02 eV on average, or as much as their size. Of the 16 classical barriers on the curves, 8 were under 0.1 eV, and the rest were 0.12 to 2.3 eV. So a high barrier or a small cross-section here doesn't show that the real capture is slow."}, "known_error": "A random sample, of 69 levels of 25 defects, was repeated in HSE06 in a cell about twice as large, at one k-point. In gaps over 2 eV the levels moved by 0.3% of the gap on average, the relaxation energies by 1.5% of their mean and the barriers by 5% of theirs. In narrower gaps those were 1.3%, 7% and 27%, the last mostly in a few cases. Cross-sections typically moved under twofold, but at worst by over 10⁵ (in Ge). By the later, fuller set of those repeats, about one in nine distances between the minima, and one in seven Huang–Rhys factors, moved by 10% or more. Searching 26 crossings in all coordinates changed their barriers by about 20% of their mean, and lowered 5 by over 0.1 eV. In a small cell, VASP's HSE06 repeated 172 sums of the two relaxation energies to 0.3% of their mean in the wider gaps, and to 0.5% in the narrower. In one more it ended in another electronic state, and was 55% higher. A barrier that rests on an extended curve is rough. Searching 61 defects again, with three times the random moves, found a lower state at 7 of their 183 stable charges (4%).", "definitions": "Q is the mass-weighted distance along the straight line from the higher charge's minimum (x = 0) to the lower's (x = 1). A charge's relaxation energy is its energy at the other's structure above its own minimum. Its phonon energy is from the cell's curvature along Q about that minimum, and its Huang–Rhys factor counts the phonons in its relaxation. A barrier on the curves is the least classical energy at which the two states meet, with the carrier at its band's edge. Tunnelling or a crossing off the line can make a real activation energy far lower, and a repulsive centre's field adds to it. Marcus's is (released − λ)²/4λ, for the mean relaxation energy λ, where the two are within twofold. A capture is inverted if it releases more than the final charge's relaxation energy. Light's energies are vertical ones, between the level and that band's edge. They're given where they lie in the gap and both charges keep the carrier on the defect, and don't show that it glows. A width is at half height, for a Gaussian. It takes one vibration along the line for all those in the cell, and so is narrower than they would give wherever soft and stiff ones both take part. A cross-section is for direct capture by many phonons alone, into one final structure, and is the coefficient over √(3kT/m), with the density-of-states mass. It leaves out capture through excited or hydrogen-like states, other vibrations, Auger capture and light, so a real one can be far larger. The carrier is taken to be in its band, though many oxides trap holes by themselves. A host's atom between the sites, with an empty site beside it, has sometimes just swung aside by about 1 Å, with its bonds whole. A small v is a vacancy.", "notes_with_values_in_HSE06_unless_they_name_another_method": ["In this host HSE06 traps a hole with no defect, about 0.24 eV from its band's edge. So a defect binds one only by as much as its level is deeper than that.", "Some of these results are doubtful; see the notes after them."], "band_gap_eV": {"HSE06": 4.21, "DD-r²SCAN": 5.54, "HISS": 5.39, "r²SCAN": 3.02}, "level_above_valence_band_eV": {"HSE06": 0.85, "DD-r²SCAN": 1.56, "HISS": 1.45, "r²SCAN": -0.03}, "distance_between_the_minima_u½Å": {"HSE06": 3.47, "DD-r²SCAN": 3.48, "HISS": 3.57, "r²SCAN": 2.11}, "longest_move_of_an_atom_Å": {"HSE06": 0.43, "DD-r²SCAN": 0.43, "HISS": 0.45, "r²SCAN": 0.14}, "part_of_each_relaxation_energy_from_ions_beyond_the_cell_eV": 0.3, "states": [{"charge": 1, "net_spin_μB": 1, "structure_in_HSE06": "One O lies between the sites, with 1 O at 1.31 Å, 1 Be at 1.65 Å and 1 Ga at 2.15 Å. One Be lies 0.69 Å from a 4-fold site of Ga, with 3 O at 1.50 to 1.65 Å. One Mg lies on a 6-fold site of Ga, with 5 O at 1.97 to 2.11 Å. A 3-fold site of O is empty, 1.02 Å from the O, 2.12 Å from the Be and 2.13 Å from the Mg. Of the host's other atoms, these have drawn apart: Ga–O from 1.94 to 2.85 Å.", "relaxation_is_a_rough_one_from_an_extended_curve_in": "HSE06 and r²SCAN", "relaxation_energy_eV": {"HSE06": 1.62, "DD-r²SCAN": 1.45, "HISS": 1.69, "r²SCAN": 0.56}, "phonon_energy_meV": {"HSE06": 32, "DD-r²SCAN": 33, "HISS": 33, "r²SCAN": 20}, "Huang_Rhys_factor": {"HSE06": 45.0, "DD-r²SCAN": 39.0, "HISS": 46.0, "r²SCAN": 17.0}}, {"charge": 0, "net_spin_μB": 0, "structure_in_HSE06": "One Be lies 0.38 Å from a 4-fold site of Ga, with 4 O at 1.57 to 1.66 Å. One Mg lies on a 6-fold site of Ga, with 6 O at 1.98 to 2.50 Å. Those two atoms are 3.50 Å apart. Of the host's other atoms, these have drawn together: O–O from 2.95 to 1.48 Å. Of the host's other atoms, these have drawn apart: Ga–O from 1.94 to 2.96 Å.", "relaxation_energy_eV": {"HSE06": 1.94, "DD-r²SCAN": 2.02, "HISS": 2.06, "r²SCAN": 1.04}, "phonon_energy_meV": {"HSE06": 39, "DD-r²SCAN": 40, "HISS": 40, "r²SCAN": 37}, "Huang_Rhys_factor": {"HSE06": 46.0, "DD-r²SCAN": 47.0, "HISS": 48.0, "r²SCAN": 24.0}}], "electron_capture": {"reaction": "Be_Ga–Mg_Ga(+1) + e⁻ → Be_Ga–Mg_Ga(0)", "centre": "attractive", "energy_released_eV": {"HSE06": 3.36, "DD-r²SCAN": 3.98, "HISS": 3.94, "r²SCAN": 3.05}, "Marcus's_barrier_eV": {"HSE06": 0.35, "DD-r²SCAN": 0.73, "HISS": 0.57, "r²SCAN": 1.59}, "emitted_light_eV": {"HSE06": 1.41, "DD-r²SCAN": 1.96, "HISS": 1.88, "r²SCAN": 2.02}, "its_width_at_0_K_eV": {"HSE06": 0.64, "DD-r²SCAN": 0.65, "HISS": 0.64, "r²SCAN": 0.65}, "absorbed_light_that_frees_the_carrier_eV": {"DD-r²SCAN": 5.43}, "doubts_on_the_cross_section": "An attractive centre often captures much faster through its hydrogen-like states.", "direct_multiphonon_cross_section_at_300_K_cm²": {"HSE06": 1.1e-18, "DD-r²SCAN": 1.9e-21, "HISS": 5.8e-21}, "its_range_among_the_hybrids_in_decades": 2.8, "in_HSE06": {"coupling_eV_per_u½Å": 0.021, "coupling_taken_at": "Be_Ga–Mg_Ga(+1)", "Sommerfeld_factor_at_300_K": 7.7, "coefficient_at_300_K_cm³_per_s": 2.4e-11, "cross_section_cm²": {"150 K": 2.1e-19, "450 K": 4.4e-18}, "its_activation_energy_near_300_K_eV": 0.09}}, "hole_capture": {"reaction": "Be_Ga–Mg_Ga(0) + h⁺ → Be_Ga–Mg_Ga(+1)", "centre": "neutral", "energy_released_eV": {"HSE06": 0.85, "DD-r²SCAN": 1.56, "HISS": 1.45, "r²SCAN": -0.03}, "barrier_rests_on_an_extended_curve_in": "HSE06, DD-r²SCAN, HISS and r²SCAN", "barrier_on_the_curves_eV": {"DD-r²SCAN": 0.0, "HISS": 0.03}, "Marcus's_barrier_eV": {"HSE06": 0.12, "DD-r²SCAN": 0.0, "HISS": 0.02, "r²SCAN": 0.22}, "emitted_light_eV": {"DD-r²SCAN": 0.11}, "absorbed_light_that_frees_the_carrier_eV": {"HSE06": 2.8, "DD-r²SCAN": 3.58, "HISS": 3.51, "r²SCAN": 1.01}, "doubts_on_the_cross_section": "A value over 1.1e-14 cm² passes what s-wave scattering allows at 300 K, so it only shows that the capture is very fast.", "direct_multiphonon_cross_section_at_300_K_cm²": {"HSE06": 1.3e-15, "DD-r²SCAN": 6.3e-14, "HISS": 2.5e-14}, "its_range_among_the_hybrids_in_decades": 1.7, "in_HSE06": {"coupling_eV_per_u½Å": 0.039, "coupling_taken_at": "Be_Ga–Mg_Ga(+1)", "Sommerfeld_factor_at_300_K": 1.0, "coefficient_at_300_K_cm³_per_s": 7.9e-09, "cross_section_cm²": {"150 K": 4.4e-16, "450 K": 2.4e-15}, "its_activation_energy_near_300_K_eV": 0.04}}, "agreement_between_methods": {"the_level_lies": {"in the gap's lower half": "HSE06, DD-r²SCAN and HISS", "outside the gap": "r²SCAN"}, "the_lower_barrier_on_the_curves_is": {"the hole's": "HSE06, DD-r²SCAN, HISS and r²SCAN"}, "the_electron's_capture_is": {"inverted": "HSE06, DD-r²SCAN, HISS and r²SCAN"}, "the_hole's_capture_is": {"not inverted": "HSE06, HISS and r²SCAN", "inverted": "DD-r²SCAN"}, "range_of_λ_among_the_hybrids_as_percent_of_its_mean": 8}, "atoms_in_HSE06": {"orbital_that_takes_the_carrier": "By Löwdin's projections at x = 0.5 and one k-point, which can make like atoms differ, it has 53% on O2 (mostly p) and 29% on O1 (mostly p), and 2% on the half of the atoms that is furthest from the defect.", "bonds_and_near_distances_that_change_most_Å_from_+1_to_0": ["O1–Mg1 3.007 → 2.502", "O2–Be1 2.112 → 1.665", "Ga1–O1 2.150 → 1.919", "O2–O1 1.308 → 1.485", "Ga2–O10 1.922 → 2.011", "O2–Ga2 2.162 → 2.087"], "columns": "atom | place at x = 0, in Å from the defect's middle | move to x = 1, in Å | moments at x = 0 and 1, in μB | Bader charges likewise", "nearest_atoms": ["O1 | -0.82 0.12 -0.58 | 0.35 0.20 0.14 | 0.36 0.00 | -0.55 -0.84", "Be1 | -1.12 -1.25 0.30 | -0.04 0.13 -0.30 | 0.01 0.00 | 1.75 1.75", "Mg1 | 2.02 0.56 0.33 | -0.10 -0.02 -0.05 | 0.00 0.00 | 1.75 1.75", "O2 | -1.33 -0.45 -1.65 | 0.10 0.05 0.15 | 0.55 0.00 | -0.31 -0.77", "O3 | -0.19 -2.40 0.02 | -0.01 0.03 -0.01 | 0.00 0.00 | -1.49 -1.47", "O4 | -2.39 -1.02 1.08 | 0.02 0.03 -0.08 | 0.01 0.00 | -1.49 -1.48", "O5 | 2.08 2.11 -0.89 | 0.06 0.02 -0.01 | 0.00 0.00 | -1.41 -1.41", "O6 | 2.12 -0.98 -0.89 | 0.08 -0.03 -0.02 | 0.01 0.00 | -1.40 -1.40", "O7 | 3.85 0.57 1.04 | -0.05 0.00 -0.02 | 0.00 0.00 | -1.41 -1.40", "Ga1 | -1.32 2.20 -0.45 | 0.10 -0.12 0.06 | 0.01 0.00 | 1.97 1.99", "O8 | 1.67 -0.99 1.70 | 0.00 -0.01 -0.01 | 0.00 0.00 | -1.40 -1.39", "O9 | 1.67 2.12 1.71 | -0.01 0.00 -0.01 | 0.00 0.00 | -1.39 -1.39", "Ga2 | -1.13 0.73 -3.45 | -0.01 -0.04 0.17 | 0.01 0.00 | 2.04 2.05", "O10 | -1.02 2.13 -4.76 | -0.01 -0.03 0.06 | 0.00 0.00 | -1.35 -1.35"]}, "curves_in_HSE06": {"columns": "x | Q in u½Å | the cell's energy in eV above its own minimum, of Be_Ga–Mg_Ga(+1) | of Be_Ga–Mg_Ga(0). Brackets mark a point that the curve leaves out, as one charge's electrons are changing their state there or before it, and a dash one that wasn't obtained.", "points": ["-1.32 | -4.59 | 2.555 | (7.073)", "-0.96 | -3.32 | 1.385 | (5.474)", "-0.63 | -2.18 | 0.603 | 4.006", "-0.32 | -1.11 | 0.154 | 2.734", "0.00 | 0.00 | 0.000 | 1.646", "0.25 | 0.87 | 0.088 | 0.973", "0.50 | 1.74 | 0.330 | 0.461", "0.75 | 2.61 | (0.636) | 0.125", "1.00 | 3.47 | (0.832) | 0.000", "1.27 | 4.41 | (1.067) | 0.180", "1.48 | 5.16 | (1.525) | 0.637", "1.69 | 5.87 | (2.326) | 1.443", "1.89 | 6.56 | – | 2.651"]}, "host_crystal": {"primitive_cell_Å": ["0.0000 3.0398 0.0000", "-1.3888 0.0000 5.6410", "6.1283 -1.5199 0.0022"], "supercell_matrix": [[-2, -2, -1], [-4, 1, 0], [1, -1, -2]], "nearest_image_Å": 12.6, "means_over_directions_in_r²SCAN": {"optical_permittivity": 3.78, "static_permittivity": 11.0, "mean_longitudinal_optical_phonon_meV": 80}, "masses_of_one_band_and_valley_in_HSE06": {"electron": {"density_of_states": 0.27, "harmonic_mean": 0.27}, "hole": {"density_of_states": 3.7, "harmonic_mean": 3.6}}}, "notes_on_the_results": {"notes_with_values_in_HSE06_unless_they_name_another_method": ["The search for starts, in HSE06 or r²SCAN, met a state a little under its own lowest Be_Ga–Mg_Ga(+1), at this charge or another, in which the host had rearranged further or another defect had formed. That state wasn't taken as a start.", "In r²SCAN the search's lowest Be_Ga–Mg_Ga(0) had a net spin of 2 μB, but that method's values here are at HSE06's spin.", "When the search's Be_Ga–Mg_Ga(+1), which is 0.25 eV above the lowest, was given an electron, it relaxed to a state 0.25 eV above the lowest Be_Ga–Mg_Ga(0).", "In HSE06, DD-r²SCAN and HISS the carrier changes its orbital on the defect between the minima. The curves keep to one orbital, so barriers beyond that change are less sure.", "In r²SCAN an atom ended over 0.25 Å from its start, so the values are for another structure than HSE06's.", "In r²SCAN the level lies outside the gap, so one of the two charges would give up its carrier to a band."]}, "run_times": ["HSE06 relaxation and search for lower electronic states in our DFT code, 4 runs (170 atoms): 22 to 42 s each on one H100.", "HSE06 in our DFT code: both charges' relaxations, the points of both curves, and the searches for lower electronic states (170 atoms): 212 s on one H100.", "HSE06 relaxation of the perfect supercell, and band edges in the primitive cell, in our DFT code (170 atoms): 19 s on one H200.", "HSE06 electron–phonon couplings with the band edges in our DFT code (170 atoms): 154 s on one H100.", "DD-r²SCAN in our DFT code: both charges' relaxations, the points of both curves, and the searches for lower electronic states (170 atoms): 305 s on one H100.", "DD-r²SCAN relaxation of the perfect supercell, and band edges in the primitive cell, in our DFT code (170 atoms): 17 s on one H200.", "HISS in our DFT code: both charges' relaxations, the points of both curves, and the searches for lower electronic states (170 atoms): 333 s on one H100.", "HISS relaxation of the perfect supercell, and band edges in the primitive cell, in our DFT code (170 atoms): 51 s on one H200.", "r²SCAN in our DFT code: both charges' relaxations, the points of both curves, and the searches for lower electronic states (170 atoms): 1,189 s on 32 vCPUs (AMD EPYC 9755).", "r²SCAN relaxation of the perfect supercell, and band edges in the primitive cell, in our DFT code (170 atoms): 20 s on 32 vCPUs (AMD EPYC)."]}